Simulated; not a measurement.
{"formula": "Ba2SnOF6", "space_group": "Cc", "property": "refractive index and optical absorption", "method": {"name": "r²SCAN by independent particles, moved to HSE06's gap, without excitons, local fields, phonons or spin–orbit coupling", "program": "dft", "known_error": "In our tests on 54 crystals with direct gaps over 1.2 eV, it missed the refractive index measured below the gap by 3% on average, while Abbe numbers were about a quarter too high, and absorption near the edge was often only half the measured."}, "notes": ["The onsets share the error of HSE06's gap. In our tests on 19 crystals other than halides to which it gave over 6 eV, HSE06 missed the measured gap, mostly an edge of absorption, by 0.65 eV on average, and was usually too narrow.", "The remaining notes are on the crystal's structure and ground state.", "The gap of a halide in r²SCAN is typically 25 to 35% too narrow, by our tests."], "structure": {"cell": {"a": 11.584, "b": 9.526, "c": 7.206, "beta": 126.39}, "sites": [["Ba", "4a", 0, 0.1172, 0], ["Ba", "4a", 0.2077, 0.3252, 0.6569], ["Sn", "4a", 0.3835, 0.0018, 0.5587], ["O", "4a", 0.3818, 0.0805, 0.8071], ["F", "4a", 0.0113, 0.1416, 0.379], ["F", "4a", 0.0715, 0.4003, 0.1879], ["F", "4a", 0.1883, 0.0905, 0.8976], ["F", "4a", 0.2838, 0.1834, 0.3826], ["F", "4a", 0.3218, 0.4603, 0.0492], ["F", "4a", 0.4918, 0.1723, 0.2355]], "relaxed_in": "r²SCAN", "starting_structure": "a guess, made by putting other elements into another crystal's structure, and relaxing or resizing it with learned potentials"}, "values": {"refractive_index_at_long_wavelengths": 1.57, "electronic_permittivity": 2.48, "refractive_index_at_589_nm": 1.59, "refractive_index_at_589_nm_by_polarisation": {"perpendicular to the bc plane": 1.57, "along b": 1.58, "along c": 1.6}, "birefringence_at_long_wavelengths": 0.028, "birefringence_at_589_nm": 0.029, "abbe_number": 75, "onset_of_direct_absorption_at_1_per_μm_eV": 6.56, "onset_above_band_gap_eV": 0.43, "onset_of_direct_absorption_at_10_per_μm_eV": 7.96, "direct_absorption_at_589_nm_per_μm": 0, "efficiency_of_an_ideal_solar_cell_0.5_μm_thick_by_direct_absorption_percent": 0.0}, "ground_state": {"method": "r²SCAN", "program": "dft", "energy_above_hull_meV_per_atom": 4, "magnetic_order": "none"}, "notes_on_the_results": {"notes": ["Every transition is moved up by 1.22 eV, which makes the least direct gap 6.25 eV, as in HSE06. The band gap in HSE06 is 6.13 eV, and without phonons nothing is absorbed between the two.", "The transition across r²SCAN's least direct gap, at Γ, is weak: its Kane energy 2|p|²/m is 0.05 eV, as a mean over polarisations. The first transition at that point whose mean Kane energy is 1 eV or more lies 1.59 eV higher.", "Direct absorption that is under 1 per μm, but can still matter in a thick piece, begins at the least direct gap of 6.25 eV.", "Some polarisation reaches 1 per μm at 6.47 eV, and at 7.00 eV all of them do, a spread of 0.53 eV. The first polarisation lies nearly perpendicular to the bc plane and the last along c, 85° apart.", "Up to 13 eV, the mean ε₂, smoothed, has a peak of 3.0 at 11.8 eV."]}, "run_times": {"this_property": ["HSE06 single point with band energies (20 atoms, 18 k-points, bands at 4 k-points): 37 s on 16 vCPUs (AMD EPYC).", "r²SCAN single point with independent-particle optics, 2 runs (20 atoms, 60 k-points): 47 s (1 k-point for the optics, 61 empty bands) and 25 min (86 empty bands) on 4 vCPUs (AMD EPYC).", "Together these used 1.9 vCPU-hours."]}}